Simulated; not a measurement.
{"material": "Zn0.67Mg0.33O with Sr on 8.33% of the cation sites, stress-free", "series": ["Zn0.67Mg0.33O with 4 X on cation sites, in a cell of 48 formula units, stress-free: the element X changes", "Zn0.67Mg0.33O with n Sr on cation sites, in a cell of 48 formula units, stress-free: the number n changes"], "method": "Plane-wave PAW DFT in our DFT code, with static nuclei, in a neutral periodic cell of 48 formula units, Zn28Mg16Sr4O48. Structures were searched with the learned potential PET-MAD, which also proposed the steps, and relaxed on r²SCAN+rVV10's forces at the k-point (¼, ¼, ¼). Values in r²SCAN, PBEsol and LDA are each relaxed again in that functional, on its own lattice, and HSE06's are single points on the r²SCAN+rVV10 structures. Energies, gaps and charges are taken on four k-points that include Γ, after a search for lower electronic states, which also tries spin in the main method, and in the others if the gap is narrow. A gap is between the last filled and the first empty level there, a defect's included. The smooth cutoff is centred at 570 eV, or 510 eV in HSE06. The cell's size and c/a are free, and it keeps its hexagonal or cubic shape. The cations are in one fixed quasi-random arrangement. Coordinations are Hoppe's effective ones, with their weighted bond lengths. The layered structure is the wurtzite's own cell, relaxed with each column's mean buckling held at zero, so it needn't be a minimum. Rock salt and zinc blende have a quasi-random arrangement of their own. Two cells' levels are lined up by the mean electrostatic potential at their O atoms. There is no vibrational, surface or interface energy.", "known_errors": ["The checks against measurements give mean differences, for r²SCAN+rVV10 unless another method is named. Our marks were set beforehand. A value's is in brackets, and changes between compositions or stresses have to be within 50% of their size, with 80% going the right way.", "The lattice constant a, against AlScN and GaScN films: 0.8% off on 13 values (mark 1%); the changes are 31% off; 9 of 9 go the right way. This met our marks.", "The ratio c/a, against AlScN, AlBN, GaScN and ZnMgO films: 0.9% off on 20 values (mark 1.5%); the changes are 33% off; 12 of 12 go the right way. This met our marks.", "The HSE06 gap, against AlScN, AlBN, AlYN and ZnMgO films: 12% off on 13 values (mark 10%); the changes are 39% off; 7 of 8 go the right way. This missed our marks.", "The dopant's share past which rock salt is lower than wurtzite, against where it first appears in films: 33% off on 4 values (mark 25%). This missed our marks. It's 49% against 35 to 40% in AlScN, 37% against 58% in ZnMgO, and 19% against 30% in AlCrN.", "Other dopants weren't checked, nor the effects of vacancies or strain.", "VASP's r²SCAN+rVV10 differs by 1% on 7 energies (of 339 meV per formula unit on average).", "In undoped crystals, on 33 energies (of 350 meV per formula unit on average), the differences from the RPA are 3% for r²SCAN+rVV10, 5% for r²SCAN, 9% for PBEsol, 6% for LDA and 4% for HSE06.", "A doped cell's stress-free phases are searched twice, the second time harder. So a lower form may remain.", "Another quasi-random arrangement of the dopants changed 36 energies between phases by 5% on average, and 27 meV per formula unit at most."], "energy_over_the_wurtzite_phase_meV_per_formula_unit": {"layered hexagonal (held flat)": {"r²SCAN+rVV10": 65.1, "r²SCAN": 74.8, "PBEsol": 69.8, "LDA": 66.4, "HSE06": 84.8, "methods_agree_on_the_sign": "yes"}, "rock salt": {"r²SCAN+rVV10": 36.7, "r²SCAN": 82.9, "PBEsol": 79.4, "LDA": 59.1, "HSE06": 129.8, "methods_agree_on_the_sign": "yes"}, "zinc blende": {"r²SCAN+rVV10": 25.7, "r²SCAN": 25.9, "PBEsol": 23.0, "LDA": 22.4, "HSE06": 29.5, "methods_agree_on_the_sign": "yes"}}, "lowest_of_these": {"r²SCAN+rVV10": "wurtzite", "r²SCAN": "wurtzite", "PBEsol": "wurtzite", "LDA": "wurtzite", "HSE06": "wurtzite"}, "changes": {"from": "ZnO with Mg on 33.3% of the cation sites, stress-free", "the layered hexagonal (held flat) phase's energy over the wurtzite phase's, in meV per formula unit": {"r²SCAN+rVV10": 22.9, "r²SCAN": 21.1, "PBEsol": 14.5, "LDA": 16.5, "HSE06": 17.4, "methods_agree_on_the_sign": "yes"}, "the rock salt phase's energy over the wurtzite phase's, in meV per formula unit": {"r²SCAN+rVV10": 21.2, "r²SCAN": 17.9, "PBEsol": 6.5, "LDA": 8.3, "HSE06": 13.2, "methods_agree_on_the_sign": "yes"}, "the zinc blende phase's energy over the wurtzite phase's, in meV per formula unit": {"r²SCAN+rVV10": -2.7, "r²SCAN": -2.9, "PBEsol": -1.6, "LDA": -1.4, "HSE06": -4.1, "methods_agree_on_the_sign": "too close to tell"}, "the wurtzite phase's gap, in eV": {"r²SCAN+rVV10": 0.1, "r²SCAN": 0.1, "PBEsol": 0.12, "LDA": 0.11, "HSE06": 0.06, "methods_agree_on_the_sign": "yes"}, "the wurtzite phase's last filled and first empty levels, in eV": {"HSE06": [-0.18, -0.12]}}, "phases": {"wurtzite": {"search": "PET-MAD relaxed 51 starts, of which 51 kept this phase, and r²SCAN+rVV10 refined 2.", "r²SCAN+rVV10": {"a_A": 3.302, "c_A": 5.197, "c_over_a": 1.574, "mean_u": 0.3873, "least_and_most_buckling_of_a_column_A": [0.38, 0.64], "volume_per_cation_site_A3": 24.53, "by_element": {"Zn": {"coordination": 4.0, "bond_A": 1.979, "bader_charge_e": 1.27}, "Mg": {"coordination": 4.0, "bond_A": 1.974, "bader_charge_e": 1.73}, "Sr": {"coordination": 4.1, "bond_A": 2.332, "bader_charge_e": 1.52}, "O": {"coordination": 3.8, "bond_A": 1.984, "bader_charge_e": -1.45}}}, "r²SCAN": {"a_A": 3.311, "c_A": 5.217}, "PBEsol": {"a_A": 3.308, "c_A": 5.214}, "LDA": {"a_A": 3.267, "c_A": 5.15}, "gap_eV": {"r²SCAN+rVV10": 2.13, "r²SCAN": 2.17, "PBEsol": 1.6, "LDA": 1.7, "HSE06": 3.4}}, "layered hexagonal (held flat)": {"r²SCAN+rVV10": {"a_A": 3.503, "c_A": 4.425, "c_over_a": 1.263, "mean_u": 0.5, "least_and_most_buckling_of_a_column_A": [0.0, 0.0], "volume_per_cation_site_A3": 23.51, "by_element": {"Zn": {"coordination": 4.5, "bond_A": 2.042, "bader_charge_e": 1.29}, "Mg": {"coordination": 4.6, "bond_A": 2.04, "bader_charge_e": 1.74}, "Sr": {"coordination": 4.9, "bond_A": 2.327, "bader_charge_e": 1.5}, "O": {"coordination": 4.4, "bond_A": 2.052, "bader_charge_e": -1.46}}}, "r²SCAN": {"a_A": 3.511, "c_A": 4.442}, "PBEsol": {"a_A": 3.508, "c_A": 4.444}, "LDA": {"a_A": 3.467, "c_A": 4.382}, "gap_eV": {"r²SCAN+rVV10": 1.95, "r²SCAN": 2.0, "PBEsol": 1.42, "LDA": 1.53, "HSE06": 3.19}, "last_filled_and_first_empty_levels'_shifts_from_the_wurtzite_phase_eV": {"HSE06": [0.29, 0.08]}}, "rock salt": {"search": "PET-MAD relaxed 51 starts, of which 51 kept this phase, and r²SCAN+rVV10 refined 2.", "r²SCAN+rVV10": {"a_A": 4.326, "volume_per_cation_site_A3": 20.24, "by_element": {"Zn": {"coordination": 5.7, "bond_A": 2.138, "bader_charge_e": 1.31}, "Mg": {"coordination": 5.8, "bond_A": 2.112, "bader_charge_e": 1.75}, "Sr": {"coordination": 6.0, "bond_A": 2.358, "bader_charge_e": 1.5}, "O": {"coordination": 5.6, "bond_A": 2.139, "bader_charge_e": -1.47}}}, "r²SCAN": {"a_A": 4.34}, "PBEsol": {"a_A": 4.337}, "LDA": {"a_A": 4.283}, "gap_eV": {"r²SCAN+rVV10": 2.39, "r²SCAN": 2.38, "PBEsol": 1.69, "LDA": 1.89, "HSE06": 3.53}, "last_filled_and_first_empty_levels'_shifts_from_the_wurtzite_phase_eV": {"HSE06": [0.3, 0.44]}}, "zinc blende": {"search": "PET-MAD relaxed 51 starts, of which 51 kept this phase, and r²SCAN+rVV10 refined 2.", "r²SCAN+rVV10": {"a_A": 4.613, "volume_per_cation_site_A3": 24.54, "by_element": {"Zn": {"coordination": 4.0, "bond_A": 1.979, "bader_charge_e": 1.26}, "Mg": {"coordination": 4.0, "bond_A": 1.966, "bader_charge_e": 1.73}, "Sr": {"coordination": 4.0, "bond_A": 2.33, "bader_charge_e": 1.53}, "O": {"coordination": 3.8, "bond_A": 1.981, "bader_charge_e": -1.44}}}, "r²SCAN": {"a_A": 4.626}, "PBEsol": {"a_A": 4.624}, "LDA": {"a_A": 4.566}, "gap_eV": {"r²SCAN+rVV10": 2.05, "r²SCAN": 2.09, "PBEsol": 1.52, "LDA": 1.63, "HSE06": 3.31}, "last_filled_and_first_empty_levels'_shifts_from_the_wurtzite_phase_eV": {"HSE06": [0.0, -0.08]}}}, "r²SCAN+rVV10_structure_of_the_wurtzite_phase": {"cell_A": [[9.906, 0.0, 0.0], [0.0, 11.438, 0.0], [0.0, 0.0, 10.394]], "fractional_positions": {"Zn": "0.0015 0.9987 0.9990; 0.1653 0.2389 0.0143; 0.9967 0.1593 0.2477; 0.0017 0.9947 0.4948; 0.1647 0.2472 0.4915; 0.0034 0.1464 0.7471; 0.1750 0.9228 0.2480; 0.0120 0.5033 0.5010; 0.0036 0.6737 0.7565; 0.1714 0.9177 0.7505; 0.3399 0.1686 0.2542; 0.5033 0.4164 0.2622; 0.5010 0.2467 0.5011; 0.3340 0.5037 0.0182; 0.4971 0.7613 0.0010; 0.5016 0.9189 0.2457; 0.4974 0.7535 0.4985; 0.4966 0.9152 0.7520; 0.8352 0.2436 0.0047; 0.6589 0.1691 0.2454; 0.6645 0.9970 0.4981; 0.8326 0.2320 0.4928; 0.6602 0.1567 0.7499; 0.8224 0.9245 0.2472; 0.6643 0.5067 0.4992; 0.8339 0.7538 0.5135; 0.6618 0.6787 0.7439; 0.8316 0.9226 0.7475", "Mg": "0.1671 0.4095 0.2371; 0.9971 0.4977 0.0205; 0.1742 0.7527 0.9880; 0.1708 0.7535 0.5165; 0.3282 0.0019 0.0010; 0.4864 0.2484 0.9915; 0.3337 0.9982 0.4944; 0.3337 0.1548 0.7429; 0.4941 0.4179 0.7316; 0.3409 0.6756 0.2507; 0.3326 0.5037 0.4877; 0.3435 0.6662 0.7489; 0.6647 0.0052 0.9956; 0.8321 0.4083 0.2708; 0.8298 0.7650 0.9886; 0.6624 0.6754 0.2590", "Sr": "0.1865 0.4047 0.7770; 0.9996 0.6851 0.2488; 0.8372 0.4016 0.7252; 0.6537 0.5027 0.9986", "O": "0.9992 0.9935 0.1914; 0.1670 0.2382 0.2028; 0.0010 0.1592 0.4365; 0.1690 0.4133 0.4356; 0.0034 0.9845 0.6851; 0.1647 0.2217 0.6793; 0.0022 0.1645 0.9405; 0.1665 0.4135 0.0060; 0.9920 0.4857 0.2080; 0.1985 0.7672 0.1741; 0.0027 0.6733 0.4716; 0.1689 0.9132 0.4396; 0.0199 0.5187 0.6894; 0.1758 0.7511 0.7074; 0.9984 0.6673 0.9599; 0.1669 0.9195 0.9404; 0.3385 0.0068 0.1908; 0.4976 0.2579 0.1841; 0.3367 0.1647 0.4434; 0.5016 0.4139 0.4517; 0.3355 0.9943 0.6845; 0.4978 0.2469 0.6931; 0.3248 0.1632 0.9346; 0.4600 0.4052 0.9199; 0.3394 0.5056 0.2094; 0.5027 0.7531 0.1916; 0.3297 0.6725 0.4401; 0.4995 0.9174 0.4366; 0.3473 0.5128 0.6727; 0.4967 0.7566 0.6869; 0.3393 0.6627 0.9409; 0.4950 0.9260 0.9427; 0.6609 0.0074 0.1854; 0.8305 0.2462 0.1980; 0.6609 0.1624 0.4363; 0.8351 0.4102 0.4655; 0.6607 0.9932 0.6896; 0.8326 0.2026 0.6786; 0.6607 0.1723 0.9418; 0.8533 0.4050 0.9513; 0.6710 0.5038 0.2273; 0.8016 0.7677 0.1759; 0.6691 0.6735 0.4486; 0.8315 0.9158 0.4394; 0.6482 0.5149 0.6936; 0.8359 0.7544 0.7035; 0.6624 0.6956 0.9311; 0.8326 0.9299 0.9378"}}, "run_times": ["one phase's search with PET-MAD, and its r²SCAN+rVV10 relaxations in our DFT code, 6 runs (96 atoms): 88 to 376 s each on 8 vCPUs (AMD EPYC, Intel Xeon).", "one route's r²SCAN+rVV10 relaxations and elastic bands in our DFT code, with starts and steps from PET-MAD (96 atoms): 1,039 s on 8 vCPUs (Intel Xeon).", "r²SCAN+rVV10 single points in our DFT code, with a search for lower electronic states and Bader charges (96 atoms): 846 s on 8 vCPUs (Intel Xeon).", "the phases, bands and saddle relaxed again in r²SCAN, in our DFT code, with steps from PET-MAD (96 atoms): 878 s on 8 vCPUs (Intel Xeon).", "r²SCAN single points in our DFT code, with a search for lower electronic states (96 atoms): 195 s on 8 vCPUs (Intel Xeon).", "the phases, bands and saddle relaxed again in PBEsol, in our DFT code, with steps from PET-MAD (96 atoms): 677 s on 8 vCPUs (Intel Xeon).", "PBEsol single points in our DFT code, with a search for lower electronic states (96 atoms): 144 s on 8 vCPUs (Intel Xeon).", "the phases, bands and saddle relaxed again in LDA, in our DFT code, with steps from PET-MAD (96 atoms): 337 s on 8 vCPUs (Intel Xeon).", "LDA single points in our DFT code, with a search for lower electronic states (96 atoms): 174 s on 8 vCPUs (Intel Xeon).", "HSE06 single points in our DFT code, with a search for lower electronic states (96 atoms): 41 s on one H100."]}